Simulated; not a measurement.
{"formula": "Rb2AgAsS4", "space_group": "P-1", "property": "surface energy and band edges", "of": {"face": "(0 0 1)", "termination": "S, with Rb at 0.16 Å beneath it as cut"}, "method": {"name": "r²SCAN+rVV10 on a slab, with HSE06 for the band edges that are marked so", "program": "dft", "known_error": "In our tests on ten faces, ionisation energies were on average 0.4 eV off in HSE06 and 0.8 in r²SCAN, and up to 1.1 and 1.7 too low (MgO), and seven faces' affinities 0.3 and 0.4 eV off on average, and up to 0.9 and 1.2; the surface energy is untested."}, "notes": ["The cut breaks 13.8 Rb–S (3.25 to 4.05 Å) bonds per nm², for the two new faces together.", "The slab is bare and stoichiometric. A learned potential (PET-OMat) chose its cut and starting positions, from which r²SCAN+rVV10 relaxed it, with its middle held. A reconstruction may have been missed.", "The remaining notes are on the crystal's structure and ground state.", "r²SCAN+rVV10 puts Cu's and Ag's filled d levels too high, so such a compound's gap is typically 0.6 to 1.1 eV too narrow, and can close."], "values": {"surface_energy_J_per_m2": 0.25, "ionisation_energy_eV": 4.54, "electron_affinity_eV": 2.66, "ionisation_energy_hse06_eV": 5.02, "electron_affinity_hse06_eV": 2.35, "gap_at_face_eV": 1.88, "tensile_surface_stress_averaged_over_directions_N_per_m": 0.2, "outer_atoms_move_out_from_slab_middle_A": {"S": -0.02}}, "structure": {"cell": {"a": 6.708, "b": 6.953, "c": 10.945, "alpha": 94.98, "beta": 108.74, "gamma": 111.09}, "sites": [["Rb", "2i", 0.0578, 0.0174, 0.306], ["Rb", "2i", 0.3472, 0.7324, 0.1023], ["Ag", "2i", 0.3017, 0.5985, 0.4159], ["As", "2i", 0.3629, 0.6442, 0.7357], ["S", "2i", 0.055, 0.5637, 0.785], ["S", "2i", 0.3295, 0.224, 0.086], ["S", "2i", 0.3311, 0.3549, 0.6188], ["S", "2i", 0.3759, 0.877, 0.614]], "relaxed_in": "r²SCAN+rVV10", "starting_structure": "a calculated one from the Open Quantum Materials Database", "slab": {"atoms": 48, "thickness_A": 30.3, "surface_cell": {"a": 6.71, "b": 6.95, "gamma": 111.1}}}, "ground_state": {"method": "r²SCAN+rVV10", "program": "dft", "energy_above_hull_meV_per_atom": 0, "magnetic_order": "none"}, "notes_on_the_results": {"notes": ["Another cut of this face gives 0.39 J/m²."]}, "run_times": {"this_property": ["The learned potential PET-OMat, first guess at the structure, which DFT may not use (16 atoms): 15 s on 4 vCPUs (AMD EPYC).", "The learned potential PET-OMat, screening and relaxations of candidate slabs, 3 runs (at most 128 atoms): from 42 s (1 face) to 9.6 min (18 faces) on 16 vCPUs (AMD EPYC), summing to 11 min.", "r²SCAN+rVV10 relaxation in a fixed cell, 8 runs (cell with vacuum): from 22 s (48 atoms, 6 k-points, 5 steps) to 68 s (48 atoms, 9 k-points, 6 steps) on 16 vCPUs, summing to 4.4 min.", "r²SCAN+rVV10 single point, 12 runs (cell with vacuum): from 7 s (32 atoms, 4 k-points) to 23 s (32 atoms, 9 k-points) on 16 vCPUs, summing to 3.2 min.", "r²SCAN+rVV10 single point, 3 runs (16 atoms): from 7 s (24 k-points) to 10 s (3×3×3 k-mesh) on 4 vCPUs (AMD EPYC), summing to 27 s.", "r²SCAN+rVV10 single point with band energies, 4 runs (48 atoms, cell with vacuum): from 41 s (6 k-points, bands at 17 k-points) to 66 s (9 k-points, bands at 20 k-points) on 16 vCPUs (Intel Xeon), summing to 3.4 min.", "r²SCAN+rVV10 single point with band energies, 2 runs (16 atoms, bands at 1 k-point): 6 s (18 k-points) and 10 s (24 k-points) on 4 vCPUs (AMD EPYC).", "HSE06 single point with band energies (16 atoms, 24 k-points, bands at 1 k-point): 17 s on 32 vCPUs (AMD EPYC).", "HSE06 single point, 4 runs (32 atoms, 4 k-points, cell with vacuum): 31 to 74 s each on 16 vCPUs, summing to 3.2 min.", "Together these used 6.9 vCPU-hours.", "These runs were for 4 cuts of its faces together."]}}